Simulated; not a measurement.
{"formula": "In3O3N", "space_group": "R-3m", "property": "refractive index and optical absorption", "method": {"name": "r²SCAN by independent particles, moved to HSE06's gap, without excitons, local fields, phonons or spin–orbit coupling", "program": "dft", "known_error": "In our tests on 54 crystals with direct gaps over 1.2 eV, it missed the refractive index measured below the gap by 3% on average, while Abbe numbers were about a quarter too high, and absorption near the edge was often only half the measured."}, "notes": ["The onsets share the error of HSE06's gap. In our tests on 31 oxides and halides of Zn, Cd, Ga, In, Ge, Sn or Sb, HSE06's gap was nearly always narrower than the measured one, by 0.55 eV on average.", "The remaining notes are on the crystal's structure and ground state.", "The gap of an oxide of Zn, Cd, In or tetravalent Sn in r²SCAN is often half the real one."], "caution": "Some of these results are doubtful; see the notes after them.", "structure": {"cell": {"a": 6.438, "c": 16.04}, "sites": [["In", "3a", 0, 0, 0], ["In", "6c", 0, 0, 0.3642], ["In", "9d", 0.5, 0, 0.5], ["O", "18h", 0.1578, 0.8422, 0.0815], ["N", "6c", 0, 0, 0.2333]], "relaxed_in": "r²SCAN", "starting_structure": "a calculated one from the Materials Project"}, "values": {"refractive_index_at_long_wavelengths": 2.18, "electronic_permittivity": 4.74, "refractive_index_at_589_nm": 2.34, "refractive_index_at_589_nm_by_polarisation": {"across c": 2.32, "along c": 2.36}, "birefringence_at_long_wavelengths": 0.045, "birefringence_at_589_nm": 0.035, "abbe_number": null, "onset_of_direct_absorption_at_1_per_μm_eV": 2.32, "onset_above_band_gap_eV": 0.98, "onset_of_direct_absorption_at_10_per_μm_eV": 3.16, "direct_absorption_at_589_nm_per_μm": 0.21, "efficiency_of_an_ideal_solar_cell_0.5_μm_thick_by_direct_absorption_percent": 10.2}, "ground_state": {"method": "r²SCAN", "program": "dft", "energy_above_hull_meV_per_atom": 42, "magnetic_order": "none"}, "notes_on_the_results": {"notes": ["Every transition is moved up by 0.79 eV, which makes the least direct gap 1.34 eV, as in HSE06. That is also its band gap.", "The transition across r²SCAN's least direct gap, at Γ, is forbidden or nearly so: its Kane energy 2|p|²/m is under 0.01 eV. The first transition at that point whose mean Kane energy is 1 eV or more lies 0.97 eV higher.", "Direct absorption that is under 1 per μm, but can still matter in a thick piece, begins at the least direct gap of 1.34 eV.", "Some polarisation reaches 1 per μm at 2.31 eV, and at 2.48 eV all of them do, a spread of 0.17 eV. By axis, it is first reached at 2.31 eV across c and 2.48 eV along c.", "Up to 8 eV, the mean ε₂, smoothed by 0.1 eV, has peaks of 3.0 at 5.3 eV and 3.6 at 6.7 eV.", "Light of 589 nm lies above the direct gap, so the index there is the real part of a complex one, which we haven't tested and which can change fast with the wavelength. The mean index rises by 0.1710 from 656 to 486 nm, for an Abbe number of 7.8, which doesn't count, since the crystal absorbs at or near those wavelengths.", "Sunlight (AM1.5G) offers 35.0 mA/cm² above the band gap of 1.34 eV, of which a film 500 nm thick on a mirror, with no reflection at its front, absorbs 10.9. With only the radiative loss of a perfect absorber with that gap, a film's efficiency would be 10.2%. That is as uncertain as the absorption near the edge.", "The shift exceeds the gap that it corrects, so the strength of the absorption near the edge is uncertain.", "The remaining notes are on the crystal's structure and ground state.", "Learned potentials relaxed some other structures of this formula and put them higher, and DFT didn't calculate them, so one may still be lower."]}, "run_times": {"this_property": ["HSE06 single point with band energies (14 atoms, 108 k-points, bands at 2 k-points): 33 s on 16 vCPUs (AMD EPYC).", "r²SCAN single point with independent-particle optics, 2 runs (14 atoms, 6×6×6 k-mesh): 18 s (1 k-point for the optics, 19 empty bands) and 7.3 min (42 empty bands, k·p interpolation between the k-points) on 4 vCPUs (AMD EPYC).", "Together these used 39 vCPU-minutes."]}}